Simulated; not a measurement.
{"formula": "Y3GaS6", "space_group": "Cmc2_1", "property": "electric field gradients and quadrupole couplings", "method": {"name": "r²SCAN", "program": "dft", "known_error": "In our tests on 74 crystals, 83 quadrupole couplings of various elements lay typically 10% from the measured ones, and within 25% four times in five, though small ones can be far off."}, "notes": ["The gradients are for atoms at rest. Vzz is the tensor's principal value of largest size. A coupling is the size of eQVzz/h, for the isotope's tabulated quadrupole moment Q (Stone, IAEA, INDC(NDS)-0833, 2021). A site's number counts its element's sites in the structure's order.", "The remaining notes are on the crystal's structure and ground state.", "The gap in r²SCAN is typically 20 to 30% too narrow, by our tests."], "caution": "Some of these results are doubtful; see the notes after them.", "values": {"sites": {"Y1": {"Vzz_1e21_V_per_m2": 3.6, "asymmetry": 0.89}, "Y2": {"Vzz_1e21_V_per_m2": -5.81, "asymmetry": 0.47}, "Ga": {"Vzz_1e21_V_per_m2": -2.59, "asymmetry": 0.88, "Vzz_axis": "along c (towards a neighbouring S)", "isotope": "69Ga", "quadrupole_coupling_size_MHz": 10.7, "highest_NQR_line_MHz": 6.02}, "S1": {"Vzz_1e21_V_per_m2": 11.0, "asymmetry": 0.12, "isotope": "33S", "quadrupole_coupling_size_MHz": 18.5, "highest_NQR_line_MHz": 9.27}, "S2": {"Vzz_1e21_V_per_m2": 5.54, "asymmetry": 0.13, "isotope": "33S", "quadrupole_coupling_size_MHz": 9.29, "highest_NQR_line_MHz": 4.66}, "S3": {"Vzz_1e21_V_per_m2": -1.26, "asymmetry": 0.98, "isotope": "33S", "quadrupole_coupling_size_MHz": 2.11, "highest_NQR_line_MHz": 1.21}, "S4": {"Vzz_1e21_V_per_m2": 7.71, "asymmetry": 0.44, "isotope": "33S", "quadrupole_coupling_size_MHz": 12.9, "highest_NQR_line_MHz": 6.67}}}, "structure": {"cell": {"a": 10.695, "b": 13.288, "c": 6.451}, "sites": [["Y", "4a", 0, 0.0984, 0], ["Y", "8b", 0.185, 0.4002, 0.0873], ["Ga", "4a", 0, 0.2995, 0.6249], ["S", "4a", 0, 0.2832, 0.2757], ["S", "4a", 0, 0.459, 0.7689], ["S", "8b", 0.1626, 0.0299, 0.2927], ["S", "8b", 0.1647, 0.2331, 0.8024]], "relaxed_in": "r²SCAN", "starting_structure": "a calculated one from the Materials Project"}, "ground_state": {"method": "r²SCAN", "program": "dft", "energy_above_hull_meV_per_atom": 0, "magnetic_order": "none"}, "notes_on_the_results": {"notes": ["By Löwdin's projections, Ga's p orbital along the axis of Vzz holds 0.60 electrons, and the two across it 0.56 each on average. These counts move charge from anions to cations, so they compare only between sites with like neighbours, and to about 0.03 electron. So small an imbalance says little about the gradient.", "Where the asymmetry is near 1, Vzz's sign and axis say little."]}, "run_times": {"this_property": ["r²SCAN single point with electric field gradients (20 atoms, 90 k-points): 50 s on 4 vCPUs (Intel Xeon).", "r²SCAN single point (20 atoms, 90 k-points): 33 s on 4 vCPUs (AMD EPYC).", "Together these used 5.5 vCPU-minutes."]}}